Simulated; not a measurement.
{"formula": "Sc4CSb2", "space_group": "I4/mmm", "property": "surface energy and work function", "of": {"face": "(1 0 3)", "terminations": ["Sc, with ScC at 1.53 Å beneath it as cut", "Sb, with Sc at 1.43 Å beneath it as cut"]}, "method": {"name": "r²SCAN on a slab", "program": "dft", "known_error": "In our r²SCAN tests on four faces of Fe and Ni, work functions were 0.25 to 1.0 eV too low, and Fe's mean surface energy matched measurement; other magnets' are untested."}, "notes": ["The slab was started in the crystal's magnetic order, and no other was tried at the face.", "The surface stress is rough: in our test on one face of a metal, it went from 0.8 to 1.9 N/m with the mesh and the thickness.", "The cut isn't flat, but goes round some atoms.", "The cut breaks 20.3 Sc–Sb (2.99 to 3.14 Å), 9.0 Sc–Sc (3.14 to 3.19 Å) and 2.3 Sc–C (2.22 Å) bonds per nm², for the two new faces together.", "The slab's two sides differ, so its energy and stress are their means, and any pair of numbers is in the order of the terminations.", "The slab is bare and stoichiometric. A learned potential (PET-OMat) chose its cut and starting positions, from which r²SCAN relaxed it, with its middle held. A reconstruction may have been missed, and no other thickness was tried.", "The values leave out spin–orbit coupling."], "caution": "The crystal's structure or ground state is in some doubt; see the notes after the results.", "values": {"mean_surface_energy_J_per_m2": 1.2, "work_function_eV": [2.75, 3.99], "mean_tensile_surface_stress_averaged_over_directions_N_per_m": 0.8, "outer_atoms_move_out_from_slab_middle_A": [{"Sc": -0.27}, {"Sb": -0.15}]}, "structure": {"cell": {"a": 4.441, "c": 14.855}, "sites": [["Sc", "4c", 0, 0.5, 0], ["Sc", "4e", 0, 0, 0.1542], ["C", "2a", 0, 0, 0], ["Sb", "4e", 0, 0, 0.3555]], "relaxed_in": "r²SCAN", "starting_structure": "a calculated one from the Open Quantum Materials Database", "slab": {"atoms": 28, "thickness_A": 13.2, "surface_cell": {"a": 4.44, "b": 10.22, "gamma": 102.5}}}, "ground_state": {"method": "r²SCAN", "program": "dft", "energy_above_hull_meV_per_atom": 0, "magnetic_order": "ferromagnetic", "kind_of_order_is_decided_in_this_method": false}, "notes_on_the_results": {"notes": ["Another cut of this face gives 1.24 J/m².", "The remaining notes are on the crystal's structure and ground state.", "The magnetic order is undecided, since the lowest states are too close to rank with confidence. DFT often gives a metal weak moments that the real one lacks, so this one's may not be real."]}, "run_times": {"this_property": ["The learned potential PET-OMat, first guess at the structure, which DFT may not use (7 atoms): 10 s on 4 vCPUs (AMD EPYC).", "The learned potential PET-OMat, screening and relaxations of candidate slabs, 3 runs (at most 96 atoms): from 40 s (1 face) to 2.6 min (13 faces) on 16 vCPUs (AMD EPYC), summing to 4.2 min.", "r²SCAN relaxation in a fixed cell (14 atoms, 81 k-points, spin-polarised, cell with vacuum, 4 steps): 47 s on 4 vCPUs (AMD EPYC 9R45).", "r²SCAN relaxation in a fixed cell, 4 runs (spin-polarised, cell with vacuum, 5 steps): from 4.3 min (21 atoms, 45 k-points) to 12 min (42 atoms, 25 k-points) on 16 vCPUs (Intel Xeon), summing to 28 min.", "r²SCAN single point, 2 runs (spin-polarised): 86 s (7 atoms, 1,521 k-points) and 1.7 min (14 atoms, 169 k-points, cell with vacuum) on 4 vCPUs.", "r²SCAN single point, 8 runs (spin-polarised): from 82 s (7 atoms, 1,456 k-points) to 14 min (56 atoms, 42 k-points, cell with vacuum) on 16 vCPUs (Intel Xeon), summing to 48 min.", "Together these used 22 vCPU-hours.", "These runs were for 5 cuts of its faces together."]}}